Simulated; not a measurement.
{"formula": "Cr5B3", "space_group": "I4/mcm", "property": "core-level shift in X-ray photoemission", "of": {"line": "Cr 2p", "reference": "chromium, in space group 229"}, "method": {"name": "r²SCAN without spin–orbit coupling, with a core electron lifted to the Fermi level on one atom in a supercell of 64 atoms, and the valence electrons relaxed (ΔSCF). Our own script subtracts the reference crystal's result", "program": "VASP 6.6.1", "known_error": "In our tests on 43 lines of metals it missed the measured shifts by 0.3 eV on average, and Pd's and Pt's in intermetallics were about 0.6 too high."}, "notes": ["The sites of Cr are numbered as the structure lists them, and a value without a site is the mean over its atoms.", "A positive shift is a higher binding energy than the reference's. The initial-state part is from the level's depth in the ground state, and the screening part is positive where the hole is screened less well than in the reference. Satellites, vibrations and surfaces are left out.", "The level's depth is from the crystal's own cell, and the screening part from two runs of the supercell with the same settings, with the hole and without. There the hole's atom is a species of its own, and the others may have softer PAW files.", "The reference was calculated at its measured structure.", "The remaining notes are on the crystal's structure and ground state.", "r²SCAN puts the magnetic metals Cr, Fe and Co too low in energy beside many of their compounds, so one that has been made can seem unstable, most of all where that element is among its competing phases."], "values": {"binding_energy_from_the_fermi_level_eV": 574.32, "binding_energy_shift_eV": 0.06, "initial_state_part_eV": 0.16, "screening_part_eV": -0.1, "binding_energy_from_the_fermi_level_by_site_eV": {"Cr1": 574.22, "Cr2": 574.35}, "binding_energy_shift_by_site_eV": {"Cr1": -0.04, "Cr2": 0.09}, "initial_state_part_by_site_eV": {"Cr1": 0.1, "Cr2": 0.18}, "screening_part_by_site_eV": {"Cr1": -0.14, "Cr2": -0.09}, "counted_from": "the Fermi level", "reference_counted_from": "the Fermi level"}, "structure": {"cell": {"a": 5.41, "c": 9.862}, "sites": [["Cr", "4c", 0, 0, 0], ["Cr", "16l", 0.1714, 0.6714, 0.1459], ["B", "4a", 0, 0, 0.25], ["B", "8h", 0.3819, 0.8819, 0]], "relaxed_in": "r²SCAN", "starting_structure": "a calculated one from the Materials Project"}, "ground_state": {"method": "r²SCAN", "program": "our DFT code", "energy_above_hull_meV_per_atom": 39, "magnetic_order": "none"}, "run_times": {"this_property": ["VASP, r²SCAN ground state with its core levels, 2 runs: 15 s (1 atom, 26×26×26 k-mesh) and 7.0 min (16 atoms, 600 k-points) on 16 vCPUs (Intel Xeon).", "VASP, r²SCAN ΔSCF core-level binding energy from a ground state and a core-hole run, 3 runs: from 8.5 min (32 atoms, 4×4×4 k-mesh) to 16 min (64 atoms, 36 k-points) on 16 vCPUs (AMD EPYC), summing to 38 min.", "Together these used 12 vCPU-hours.", "Its runs, timed or not, include those on its reference."]}}